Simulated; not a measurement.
{"formula": "RbNaThBr6", "space_group": "P-31c", "property": "spin–orbit splittings at the band edges", "method": {"name": "r²SCAN with spin–orbit coupling", "program": "dft", "known_error": "In our tests on 11 semiconductors with no atom heavier than tellurium, r²SCAN's split-off energies were typically 5% under the measured ones (in Carrier and Wei, arXiv:cond-mat/0403409), while its gaps are usually too narrow, and its spin splittings have had only one test against measurement (Sakano et al., arXiv:1205.3005)."}, "notes": ["The bands, and so the gap, were made self-consistent with spin–orbit coupling, with no atom moved.", "The crystal has an inversion, which with time reversal keeps every level twofold, so no band's spins are split.", "The remaining notes are on the crystal's structure and ground state.", "The gap of a halide in r²SCAN+rVV10 is typically 25 to 35% too narrow, by our tests.", "With spin–orbit coupling a gap in r²SCAN+rVV10 is usually too narrow, so it needn't be nearer the real one than the gap without."], "structure": {"cell": {"a": 7.519, "c": 14.099}, "sites": [["Rb", "2b", 0, 0, 0], ["Na", "2c", "1/3", "2/3", 0.25], ["Th", "2d", "2/3", "1/3", 0.25], ["Br", "12i", 0.0092, 0.3774, 0.6327]], "relaxed_in": "r²SCAN+rVV10", "starting_structure": "a calculated one from the Alexandria database"}, "values": {"r²SCAN_gap_without_the_coupling_eV": 4.57, "r²SCAN_gap_with_the_coupling_eV": 4.38, "valence_top_at": "Γ", "conduction_bottom_at": "Γ", "valence_spin_splitting_meV": 0, "valence_spin_splitting_coefficient_α_eV_Å": 0, "conduction_spin_splitting_meV": 0, "conduction_spin_splitting_coefficient_α_eV_Å": 0}, "ground_state": {"method": "r²SCAN+rVV10", "program": "dft", "energy_above_hull_meV_per_atom": 39, "magnetic_order": "none"}, "notes_on_the_results": {"notes": ["Without the coupling, neither edge is a threefold level that lies clear of the other bands, so no split-off energy is given."]}, "run_times": {"this_property": ["r²SCAN single point, 2 runs (18 atoms): 15 s (18 k-points) and 23 s (75 k-points) on 4 vCPUs (Intel Xeon).", "r²SCAN single point with band energies, 3 runs (18 atoms, 18 k-points): from 10 s (bands at 31 k-points) to 19 s (bands at 41 k-points) on 16 vCPUs (Intel Xeon), summing to 40 s.", "r²SCAN+SOC single point with band energies (18 atoms, 18 k-points, with a search for the band edges over many further k-points): 18 s on 16 vCPUs (Intel Xeon).", "Together these used 18 vCPU-minutes."]}}